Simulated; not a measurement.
{"subject": "A step of wet etching: the Si–O bond of SiF₃–OSn(OH)₃, attacked in water by OH⁻, with 3 further water molecules", "context": "The cluster is a free molecule that stands for one site of a silicate of Sn, with no lattice to hold it. A metal starts with at most four neighbours here, fewer than it has in many solids, and so may react far more easily than its film. Its levels include its uptake of water, which is taken to be fast, so they aren't like for like with a nonmetal's. It can take up only the case's own few waters, which it shares with any second metal, so it may still have too few. The etchant is met in TMAH, KOH and ammonia baths. Clusters and etchants are crossed systematically, so this needn't be a workable etch, and one step's rate isn't a film's etch rate.", "cluster_smiles": "[OH][Sn]([OH])([OH])[O:2][Si:1](F)(F)F", "etchant_smiles": "[OH-:3]", "numbered_atoms": "1 is the centre, 2 leaves it, and 3 or an atom like it attacks. Protons on N, O, S and halogens are free to move, so the names are of the starting forms.", "total_charge": -1, "method": {"search": "A learned potential (OrbMol-v2), with a correction for the solvent that we fitted to DFT, searched at random for the complexes, intermediates and saddles, with protons passing directly or by way of the other molecules. It kept only paths on which the named etchant breaks the named bond, though a water may bind the centre too, and which leave the cluster's other bonds whole. So an attack by another of the molecules, on another bond or on a capping group may be faster. It also left out structures with a further bridge to a metal, which can be much lower. Most of that search ran on a quicker network that we taught to copy the potential, which then refined the lowest. A second search tried more of the waters on each metal, and other ways of sharing them and their protons, at the minima and saddles of the likelier paths, and a third did so again at those that then seemed to decide the barrier. DFT converged those that seemed clearly lower, and ωB97M-V chose among them. B3LYP-D4 binds each of a metal's ligands about 10 kJ/mol more weakly than ωB97M-V. That, and its liking for H₃O⁺, were then allowed for in choosing those forms, the paths and the side wells. All structures are closed shells, so no path by way of radicals, or of the solid's own electrons and holes, was searched.", "structures_and_vibrations": "B3LYP-D4 in PySCF, in a C-PCM continuum of water with SMD's radii (but at least 2 Å for metals), then converged the lowest candidates, followed each saddle downhill to both its ends by relaxations in short steps, and gave the vibrations, by differences of its forces. Its basis is def2-SVP on H to F, and def2-TZVP on heavier atoms without the main groups' f functions, with diffuse functions on N, chalcogens and halogens. Every structure, vibration and energy here is from DFT or beyond. ", "energies": "Final energies are single points by PySCF, in the def2-TZVPD basis with density fitting, in SMD's continuum of water at 25 °C, with SMD18's radii for Br and I and at least 2 Å for each metal. Elements past Kr have def2's scalar-relativistic core potentials, and there is no other relativity, no spin–orbit coupling and no counterpoise correction. The second continuum is C-PCM, with 1.2 times the van der Waals radii (1.32 Å for H, and at least 2.4 Å for metals) and no surface tensions. The values in a vacuum are on the same structures. There most ions with two or more negative charges don't bind their last electrons, which only the basis holds in. CCSD(T) is a composite estimate of its basis limit in a vacuum, with ωB97M-V's solvation energy added: Hartree–Fock in quadruple zeta, MP2's correlation extrapolated from triple and quadruple zeta (both by PySCF), and Psi4's DLPNO-CCSD(T) less its local MP2 in triple zeta, with its normal cut-offs, but for a tight one on pairs and looser ones on triples. The bases are jun-cc-pV(n+d)Z for H, B to F and Al to Cl, cc-pwCVnZ for the d block, and aug-cc-pwCVnZ less its highest diffuse shell for the heavier p block, with core potentials from Cu on. The d block's outer cores and the heavier p block's d shells are correlated, and other cores are frozen. On 14 small reactions of ours, the local approximation was 0.014 eV (0.6% of their mean size) from canonical CCSD(T) on average, and at most 0.04 eV (3%), and bound every complex a little too weakly.", "charges_and_bond_orders": "Charges, Wiberg's bond orders (both in intrinsic atomic orbitals) and frontier levels are ωB97M-V's in SMD. Atoms are numbered by their lines in that point's own structure, and angles are in degrees.", "free_energies": "A free energy adds to each method's energy the zero-point and thermal terms of a rigid rotor and harmonic oscillator, with Grimme's free-rotor entropy for soft modes, at 1 mol/L. Each state is the lowest arrangement that was found for it, with no symmetry number or entropy of conformers, so values are for one bond. Changes of conformer and of hydrogen bonds, the moves of protons away from an intermediate's centre or within the reactants' and products' complexes, and a metal's uptake of water are all taken to be fast.", "barriers_and_rates": "The barrier is the largest rise in free energy along the path, from the separate reactants, their complex, or any intermediate that is reached before that rise's top. B3LYP-D4, with estimated thermal terms, judges which minima off the path are so reached. But where such a minimum seemed deep enough to raise the barrier, and its way in lay within about 30 kJ/mol of that top, ωB97M-V at 25 °C settles it for all methods. Every method's barrier is along the path that is lowest by ωB97M-V, which needn't be its own lowest. Rates are Eyring's, with no tunnelling or recrossing. The continuum is that of pure water at 25 °C at every temperature, which is a rough stand-in for a hot or concentrated bath, and its own entropy is counted in the energy. Bringing molecules together costs a gas's entropy here, so a barrier from the separate reactants probably grows too fast with temperature, by roughly 15 kJ/mol in 100 K, and these rates give no reliable activation energy."}, "known_errors": "These calculations missed their check against measurements, in every method. On 31 measured rates of molecules in water, ωB97M-V's barriers are 13 kJ/mol (17%) off on average, which is over a hundredfold in rate. It orders 49 of 53 clearly different pairs of molecules' rates rightly, but its differences are about as far off as the measured ones are large. Against 19 etch rates of Si, Ge and their compounds, each taken as one site's barrier, it's 27 kJ/mol (30%) off, and orders only 16 of 21 clear pairs rightly, so it doesn't predict selectivities. Its 22 activation energies are 30 kJ/mol (51%) too low on average. No molecule tested an oxidation, fluoride's attack on Si, or any bond of Si or Ge but Si–O, and nothing tested HfO₂, ZrO₂, a low-k film or any III–V compound but AlN. For Si–O bonds, ωB97M-V's barriers are 13 kJ/mol (19%) too high on average for four methylsiloxanes with H₃O⁺ and OH⁻, but 30 (30%) too low against six etch rates of silica. Water's own path also runs in such a bath, so a barrier above water's doesn't mean that this etchant slows the step. In our own tests, three new searches in place of the one, with an earlier and less thorough way of following them up, moved 102 barriers by 4 kJ/mol (6%) on average, 13 of them by over 10, and by at most 26. Converging and vibrating the structures again in a triple-zeta basis on every atom moved 21 smaller cases' barriers by 1.2 kJ/mol (1.4%) on average, and by at most 4. The forces leave out the grid's response. Adding it, on a finer grid, moved 34 structures' free energies by 0.3 kJ/mol on average (0.4% of a typical barrier), and by at most 3.", "separate_reactants": {"about": "The zero of every level is the cluster alone at 1 mol/L, and the etchant together with its waters at 1 mol/L, each in the continuum. Its metal has taken up no more water there, so the other levels include any that it then binds.", "cluster": {"centre": "Si6", "centre's_charge": 2.13, "centre's_neighbours": [{"atoms": "Si6–O5", "group": "O(Sn), which leaves", "length_ang": 1.573, "bond_order": 0.87, "charge": -1.03, "hydrogen_bonds_accepted": 0}, {"atoms": "Si6–F7", "group": "F", "length_ang": 1.59, "bond_order": 0.65, "charge": -0.57, "hydrogen_bonds_accepted": 0, "angle_from_the_leaving_atom": 112}, {"atoms": "Si6–F8", "group": "F", "length_ang": 1.59, "bond_order": 0.65, "charge": -0.57, "hydrogen_bonds_accepted": 0, "angle_from_the_leaving_atom": 113}, {"atoms": "Si6–F9", "group": "F", "length_ang": 1.591, "bond_order": 0.65, "charge": -0.57, "hydrogen_bonds_accepted": 0, "angle_from_the_leaving_atom": 113}], "highest_filled_eV": -11.741, "lowest_empty_eV": -0.347, "imaginary_modes_counted_as_real_per_cm": ["26i"]}, "etchant_with_its_waters": {"molecules": "OH⁻ + 3 H₂O", "highest_filled_eV": -9.85}}, "mechanism": "associative: the centre takes a new group, and the bond breaks afterwards", "lowest_path_found": [{"point": "the reactants' complex", "molecules": "SiSnH₆O₆F₃⁻ + 2 H₂O", "free_energy_at_25_C_kJ_per_mol": {"ωB97M-V": -108.0, "PBE0-D3(BJ)": -90.4, "r²SCAN-D4": -110.9, "LC-ωPBE-D3(BJ)": -96.4, "ωB97M-V in C-PCM": -125.7}, "energy_without_thermal_terms_by_ωB97M-V_kJ_per_mol": -194.9, "centre": "Si6", "centre's_charge": 2.07, "centre's_neighbours": [{"atoms": "Si6–O5", "group": "O(Sn), which leaves", "length_ang": 1.565, "bond_order": 0.94, "charge": -1.06, "hydrogen_bonds_accepted": 0}, {"atoms": "Si6–F7", "group": "F", "length_ang": 1.599, "bond_order": 0.63, "charge": -0.58, "hydrogen_bonds_accepted": 0, "angle_from_the_leaving_atom": 116}, {"atoms": "Si6–F8", "group": "F", "length_ang": 1.599, "bond_order": 0.63, "charge": -0.58, "hydrogen_bonds_accepted": 0, "angle_from_the_leaving_atom": 116}, {"atoms": "Si6–F9", "group": "F", "length_ang": 1.603, "bond_order": 0.63, "charge": -0.58, "hydrogen_bonds_accepted": 0, "angle_from_the_leaving_atom": 111}]}, {"point": "saddle 1", "what": "Between the two ends of its descents, Si6–O13 forms and H17 moves from O13 to O12.", "unstable_mode_per_cm": "272i", "that_mode_mostly_changes": ["O12–H17", "O13–H17"], "free_energy_at_25_C_kJ_per_mol": {"ωB97M-V": -87.7, "PBE0-D3(BJ)": -71.1, "r²SCAN-D4": -93.9, "LC-ωPBE-D3(BJ)": -81.1, "ωB97M-V in C-PCM": -98.3}, "energy_without_thermal_terms_by_ωB97M-V_kJ_per_mol": -172.5, "centre": "Si6", "centre's_charge": 2.0, "centre's_neighbours": [{"atoms": "Si6–O5", "group": "O(Sn), which leaves", "length_ang": 1.602, "bond_order": 0.84, "charge": -1.07, "hydrogen_bonds_accepted": 0}, {"atoms": "Si6–F7", "group": "F", "length_ang": 1.634, "bond_order": 0.59, "charge": -0.6, "hydrogen_bonds_accepted": 0, "angle_from_the_leaving_atom": 122}, {"atoms": "Si6–F8", "group": "F", "length_ang": 1.636, "bond_order": 0.59, "charge": -0.6, "hydrogen_bonds_accepted": 0, "angle_from_the_leaving_atom": 123}, {"atoms": "Si6–F9", "group": "F", "length_ang": 1.681, "bond_order": 0.54, "charge": -0.64, "hydrogen_bonds_accepted": 0, "angle_from_the_leaving_atom": 97}, {"atoms": "Si6–O13", "group": "OH₂", "length_ang": 1.925, "bond_order": 0.39, "charge": -0.73, "hydrogen_bonds_accepted": 1, "angle_from_the_leaving_atom": 90}], "other_changing_bonds": [{"atoms": "O12–H17", "length_ang": 1.307, "bond_order": 0.33}, {"atoms": "O13–H17", "length_ang": 1.124, "bond_order": 0.51}]}, {"point": "intermediate 1", "what": "an adduct", "molecules": "SiSnH₈O₇F₃⁻ + H₂O", "free_energy_at_25_C_kJ_per_mol": {"ωB97M-V": -106.7, "PBE0-D3(BJ)": -86.2, "r²SCAN-D4": -107.1, "LC-ωPBE-D3(BJ)": -97.5, "ωB97M-V in C-PCM": -118.6}, "energy_without_thermal_terms_by_ωB97M-V_kJ_per_mol": -205.1, "centre": "Si6", "centre's_charge": 1.97, "centre's_neighbours": [{"atoms": "Si6–O5", "group": "O(Sn), which leaves", "length_ang": 1.63, "bond_order": 0.78, "charge": -1.05, "hydrogen_bonds_accepted": 0}, {"atoms": "Si6–F7", "group": "F", "length_ang": 1.757, "bond_order": 0.44, "charge": -0.63, "hydrogen_bonds_accepted": 1, "angle_from_the_leaving_atom": 94}, {"atoms": "Si6–F8", "group": "F", "length_ang": 1.71, "bond_order": 0.5, "charge": -0.66, "hydrogen_bonds_accepted": 0, "angle_from_the_leaving_atom": 95}, {"atoms": "Si6–F9", "group": "F", "length_ang": 1.645, "bond_order": 0.59, "charge": -0.6, "hydrogen_bonds_accepted": 0, "angle_from_the_leaving_atom": 118}, {"atoms": "Si6–O13", "group": "OH", "length_ang": 1.691, "bond_order": 0.65, "charge": -0.9, "hydrogen_bonds_accepted": 1, "angle_from_the_leaving_atom": 118}]}, {"point": "saddle 2", "what": "Between the two ends of its descents, H18 moves from O11 to O5 and H22 moves from O12 to O11.", "unstable_mode_per_cm": "466i", "that_mode_mostly_changes": ["O5–H18", "O11–H18", "O12–H22"], "free_energy_at_25_C_kJ_per_mol": {"ωB97M-V": -77.5, "PBE0-D3(BJ)": -64.2, "r²SCAN-D4": -90.9, "LC-ωPBE-D3(BJ)": -73.3, "ωB97M-V in C-PCM": -85.7}, "energy_without_thermal_terms_by_ωB97M-V_kJ_per_mol": -164.7, "centre": "Si6", "centre's_charge": 1.98, "centre's_neighbours": [{"atoms": "Si6–O5", "group": "O(Sn), which leaves", "length_ang": 1.652, "bond_order": 0.72, "charge": -0.97, "hydrogen_bonds_accepted": 1}, {"atoms": "Si6–F7", "group": "F", "length_ang": 1.645, "bond_order": 0.58, "charge": -0.61, "hydrogen_bonds_accepted": 0, "angle_from_the_leaving_atom": 117}, {"atoms": "Si6–F8", "group": "F", "length_ang": 1.698, "bond_order": 0.5, "charge": -0.65, "hydrogen_bonds_accepted": 0, "angle_from_the_leaving_atom": 92}, {"atoms": "Si6–F9", "group": "F", "length_ang": 1.763, "bond_order": 0.44, "charge": -0.62, "hydrogen_bonds_accepted": 1, "angle_from_the_leaving_atom": 93}, {"atoms": "Si6–O13", "group": "OH", "length_ang": 1.668, "bond_order": 0.71, "charge": -0.93, "hydrogen_bonds_accepted": 0, "angle_from_the_leaving_atom": 123}], "other_changing_bonds": [{"atoms": "O5–H18", "length_ang": 1.334, "bond_order": 0.31}, {"atoms": "O11–H18", "length_ang": 1.12, "bond_order": 0.52}, {"atoms": "O11–H22", "length_ang": 1.078, "bond_order": 0.57}, {"atoms": "O12–H22", "length_ang": 1.406, "bond_order": 0.27}]}, {"point": "intermediate 2", "what": "an adduct", "molecules": "SiSnH₈O₇F₃⁻ + H₂O", "free_energy_at_25_C_kJ_per_mol": {"ωB97M-V": -101.8, "PBE0-D3(BJ)": -83.3, "r²SCAN-D4": -104.8, "LC-ωPBE-D3(BJ)": -93.2, "ωB97M-V in C-PCM": -114.5}, "energy_without_thermal_terms_by_ωB97M-V_kJ_per_mol": -199.4, "centre": "Si6", "centre's_charge": 2.01, "centre's_neighbours": [{"atoms": "Si6–O5", "group": "OH(Sn), which leaves", "length_ang": 1.817, "bond_order": 0.48, "charge": -0.85, "hydrogen_bonds_accepted": 0}, {"atoms": "Si6–F7", "group": "F", "length_ang": 1.651, "bond_order": 0.57, "charge": -0.59, "hydrogen_bonds_accepted": 1, "angle_from_the_leaving_atom": 88}, {"atoms": "Si6–F8", "group": "F", "length_ang": 1.639, "bond_order": 0.59, "charge": -0.61, "hydrogen_bonds_accepted": 0, "angle_from_the_leaving_atom": 88}, {"atoms": "Si6–F9", "group": "F", "length_ang": 1.685, "bond_order": 0.53, "charge": -0.64, "hydrogen_bonds_accepted": 0, "angle_from_the_leaving_atom": 176}, {"atoms": "Si6–O13", "group": "OH", "length_ang": 1.636, "bond_order": 0.77, "charge": -0.94, "hydrogen_bonds_accepted": 0, "angle_from_the_leaving_atom": 92}]}, {"point": "saddle 3", "what": "Between the two ends of its descents, Si6–O11 forms.", "unstable_mode_per_cm": "64i", "that_mode_mostly_changes": ["Si6–O11"], "free_energy_at_25_C_kJ_per_mol": {"ωB97M-V": -85.6, "PBE0-D3(BJ)": -64.5, "r²SCAN-D4": -86.1, "LC-ωPBE-D3(BJ)": -76.8, "ωB97M-V in C-PCM": -99.3}, "energy_without_thermal_terms_by_ωB97M-V_kJ_per_mol": -175.9, "centre": "Si6", "centre's_charge": 2.01, "centre's_neighbours": [{"atoms": "Si6–O5", "group": "OH(Sn), which leaves", "length_ang": 1.762, "bond_order": 0.54, "charge": -0.85, "hydrogen_bonds_accepted": 0}, {"atoms": "Si6–F7", "group": "F", "length_ang": 1.683, "bond_order": 0.55, "charge": -0.63, "hydrogen_bonds_accepted": 0, "angle_from_the_leaving_atom": 168}, {"atoms": "Si6–F8", "group": "F", "length_ang": 1.656, "bond_order": 0.57, "charge": -0.61, "hydrogen_bonds_accepted": 0, "angle_from_the_leaving_atom": 87}, {"atoms": "Si6–F9", "group": "F", "length_ang": 1.632, "bond_order": 0.59, "charge": -0.61, "hydrogen_bonds_accepted": 0, "angle_from_the_leaving_atom": 97}, {"atoms": "Si6–O11", "group": "OH₂", "length_ang": 3.101, "bond_order": 0.04, "charge": -0.83, "hydrogen_bonds_accepted": 0, "angle_from_the_leaving_atom": 79}, {"atoms": "Si6–O13", "group": "OH", "length_ang": 1.684, "bond_order": 0.66, "charge": -0.86, "hydrogen_bonds_accepted": 1, "angle_from_the_leaving_atom": 88}]}, {"point": "intermediate 3", "what": "an adduct", "molecules": "SiSnH₁₀O₈F₃⁻", "free_energy_at_25_C_kJ_per_mol": {"ωB97M-V": -108.0, "PBE0-D3(BJ)": -86.2, "r²SCAN-D4": -110.5, "LC-ωPBE-D3(BJ)": -102.5, "ωB97M-V in C-PCM": -122.6}, "energy_without_thermal_terms_by_ωB97M-V_kJ_per_mol": -204.3, "centre": "Si6", "centre's_charge": 1.95, "centre's_neighbours": [{"atoms": "Si6–O5", "group": "OH(Sn), which leaves", "length_ang": 1.81, "bond_order": 0.48, "charge": -0.85, "hydrogen_bonds_accepted": 0}, {"atoms": "Si6–F7", "group": "F", "length_ang": 1.689, "bond_order": 0.52, "charge": -0.64, "hydrogen_bonds_accepted": 0, "angle_from_the_leaving_atom": 176}, {"atoms": "Si6–F8", "group": "F", "length_ang": 1.699, "bond_order": 0.51, "charge": -0.64, "hydrogen_bonds_accepted": 0, "angle_from_the_leaving_atom": 88}, {"atoms": "Si6–F9", "group": "F", "length_ang": 1.684, "bond_order": 0.53, "charge": -0.64, "hydrogen_bonds_accepted": 0, "angle_from_the_leaving_atom": 91}, {"atoms": "Si6–O11", "group": "OH₂", "length_ang": 1.923, "bond_order": 0.38, "charge": -0.72, "hydrogen_bonds_accepted": 0, "angle_from_the_leaving_atom": 89}, {"atoms": "Si6–O13", "group": "OH", "length_ang": 1.735, "bond_order": 0.57, "charge": -0.88, "hydrogen_bonds_accepted": 1, "angle_from_the_leaving_atom": 88}]}, {"point": "saddle 4", "what": "Between the two ends of its descents, H14 moves from O11 to O1.", "unstable_mode_per_cm": "503i", "that_mode_mostly_changes": ["O1–H14", "O11–H14"], "free_energy_at_25_C_kJ_per_mol": {"ωB97M-V": -110.0, "PBE0-D3(BJ)": -91.0, "r²SCAN-D4": -117.2, "LC-ωPBE-D3(BJ)": -107.1, "ωB97M-V in C-PCM": -124.6}, "energy_without_thermal_terms_by_ωB97M-V_kJ_per_mol": -197.8, "note": "By ωB97M-V, with the thermal terms, it lies under a neighbouring minimum, and so is no barrier from that side.", "centre": "Si6", "centre's_charge": 1.95, "centre's_neighbours": [{"atoms": "Si6–O5", "group": "OH(Sn), which leaves", "length_ang": 1.842, "bond_order": 0.45, "charge": -0.84, "hydrogen_bonds_accepted": 0}, {"atoms": "Si6–F7", "group": "F", "length_ang": 1.694, "bond_order": 0.52, "charge": -0.65, "hydrogen_bonds_accepted": 0, "angle_from_the_leaving_atom": 179}, {"atoms": "Si6–F8", "group": "F", "length_ang": 1.704, "bond_order": 0.51, "charge": -0.65, "hydrogen_bonds_accepted": 0, "angle_from_the_leaving_atom": 89}, {"atoms": "Si6–F9", "group": "F", "length_ang": 1.695, "bond_order": 0.52, "charge": -0.65, "hydrogen_bonds_accepted": 0, "angle_from_the_leaving_atom": 88}, {"atoms": "Si6–O11", "group": "OH₂", "length_ang": 1.828, "bond_order": 0.46, "charge": -0.78, "hydrogen_bonds_accepted": 0, "angle_from_the_leaving_atom": 89}, {"atoms": "Si6–O13", "group": "OH", "length_ang": 1.756, "bond_order": 0.54, "charge": -0.87, "hydrogen_bonds_accepted": 1, "angle_from_the_leaving_atom": 88}], "other_changing_bonds": [{"atoms": "O1–H14", "length_ang": 1.215, "bond_order": 0.41}, {"atoms": "O11–H14", "length_ang": 1.194, "bond_order": 0.43}]}, {"point": "intermediate 4", "what": "an adduct", "molecules": "SiSnH₁₀O₈F₃⁻", "free_energy_at_25_C_kJ_per_mol": {"ωB97M-V": -104.8, "PBE0-D3(BJ)": -84.5, "r²SCAN-D4": -109.7, "LC-ωPBE-D3(BJ)": -100.7, "ωB97M-V in C-PCM": -118.5}, "energy_without_thermal_terms_by_ωB97M-V_kJ_per_mol": -199.9, "centre": "Si6", "centre's_charge": 1.94, "centre's_neighbours": [{"atoms": "Si6–O5", "group": "OH(Sn), which leaves", "length_ang": 1.869, "bond_order": 0.43, "charge": -0.84, "hydrogen_bonds_accepted": 0}, {"atoms": "Si6–F7", "group": "F", "length_ang": 1.699, "bond_order": 0.51, "charge": -0.65, "hydrogen_bonds_accepted": 0, "angle_from_the_leaving_atom": 178}, {"atoms": "Si6–F8", "group": "F", "length_ang": 1.708, "bond_order": 0.51, "charge": -0.65, "hydrogen_bonds_accepted": 0, "angle_from_the_leaving_atom": 89}, {"atoms": "Si6–F9", "group": "F", "length_ang": 1.704, "bond_order": 0.51, "charge": -0.65, "hydrogen_bonds_accepted": 0, "angle_from_the_leaving_atom": 86}, {"atoms": "Si6–O11", "group": "OH", "length_ang": 1.778, "bond_order": 0.52, "charge": -0.86, "hydrogen_bonds_accepted": 1, "angle_from_the_leaving_atom": 89}, {"atoms": "Si6–O13", "group": "OH", "length_ang": 1.769, "bond_order": 0.53, "charge": -0.87, "hydrogen_bonds_accepted": 1, "angle_from_the_leaving_atom": 89}]}, {"point": "saddle 5", "what": "Between the two ends of its descents, Si6–O5 breaks.", "unstable_mode_per_cm": "59i", "that_mode_mostly_changes": ["O5–Si6"], "free_energy_at_25_C_kJ_per_mol": {"ωB97M-V": -81.7, "PBE0-D3(BJ)": -60.0, "r²SCAN-D4": -83.9, "LC-ωPBE-D3(BJ)": -71.7, "ωB97M-V in C-PCM": -93.3}, "energy_without_thermal_terms_by_ωB97M-V_kJ_per_mol": -177.0, "centre": "Si6", "centre's_charge": 2.0, "centre's_neighbours": [{"atoms": "Si6–O5", "group": "OH(Sn), which leaves", "length_ang": 2.973, "bond_order": 0.06, "charge": -0.93, "hydrogen_bonds_accepted": 0}, {"atoms": "Si6–F7", "group": "F", "length_ang": 1.639, "bond_order": 0.58, "charge": -0.61, "hydrogen_bonds_accepted": 0, "angle_from_the_leaving_atom": 174}, {"atoms": "Si6–F8", "group": "F", "length_ang": 1.692, "bond_order": 0.53, "charge": -0.64, "hydrogen_bonds_accepted": 0, "angle_from_the_leaving_atom": 82}, {"atoms": "Si6–F9", "group": "F", "length_ang": 1.657, "bond_order": 0.56, "charge": -0.61, "hydrogen_bonds_accepted": 0, "angle_from_the_leaving_atom": 71}, {"atoms": "Si6–O11", "group": "OH", "length_ang": 1.705, "bond_order": 0.64, "charge": -0.88, "hydrogen_bonds_accepted": 1, "angle_from_the_leaving_atom": 76}, {"atoms": "Si6–O13", "group": "OH", "length_ang": 1.733, "bond_order": 0.59, "charge": -0.88, "hydrogen_bonds_accepted": 1, "angle_from_the_leaving_atom": 87}]}, {"point": "the products' complex", "molecules": "SnH₈O₆ + SiH₂O₂F₃⁻", "free_energy_at_25_C_kJ_per_mol": {"ωB97M-V": -106.6, "PBE0-D3(BJ)": -85.4, "r²SCAN-D4": -106.8, "LC-ωPBE-D3(BJ)": -96.5, "ωB97M-V in C-PCM": -112.0}, "energy_without_thermal_terms_by_ωB97M-V_kJ_per_mol": -202.7, "centre": "Si6", "centre's_charge": 2.0, "centre's_neighbours": [{"atoms": "Si6–O5", "group": "OH(Sn), which leaves", "length_ang": 3.727, "bond_order": 0, "charge": -0.97, "hydrogen_bonds_accepted": 0}, {"atoms": "Si6–F7", "group": "F", "length_ang": 1.636, "bond_order": 0.6, "charge": -0.6, "hydrogen_bonds_accepted": 0}, {"atoms": "Si6–F8", "group": "F", "length_ang": 1.701, "bond_order": 0.52, "charge": -0.65, "hydrogen_bonds_accepted": 0}, {"atoms": "Si6–F9", "group": "F", "length_ang": 1.721, "bond_order": 0.46, "charge": -0.61, "hydrogen_bonds_accepted": 1}, {"atoms": "Si6–O11", "group": "OH", "length_ang": 1.676, "bond_order": 0.67, "charge": -0.87, "hydrogen_bonds_accepted": 1}, {"atoms": "Si6–O13", "group": "OH", "length_ang": 1.668, "bond_order": 0.7, "charge": -0.9, "hydrogen_bonds_accepted": 1}]}], "barrier": {"at_25_C_kJ_per_mol": {"ωB97M-V": 30.5, "PBE0-D3(BJ)": 30.4, "r²SCAN-D4": 27.1, "LC-ωPBE-D3(BJ)": 30.8, "ωB97M-V in C-PCM": 40.0}, "range_over_the_methods_kJ_per_mol": 12.9, "that_range_as_percent_of_ωB97M-V's_barrier": 42, "by_ωB97M-V_it_runs": "from the reactants' complex to saddle 2", "its_parts_by_ωB97M-V_kJ_per_mol": {"energy_in_a_vacuum": 74.7, "the_continuum": -44.5, "zero_point_energy": -7.0, "thermal_enthalpy": -6.2, "minus_T_times_entropy": 13.5}, "the_same_rise_by_the_structures'_B3LYP-D4_kJ_per_mol": 26.8}, "rates": [{"celsius": 25, "barrier_by_ωB97M-V_kJ_per_mol": 30.5, "log10_of_the_rate_per_second_with_1_mol_per_L_of_etchant": {"ωB97M-V": 7.4, "PBE0-D3(BJ)": 7.5, "r²SCAN-D4": 8.1, "LC-ωPBE-D3(BJ)": 7.4, "ωB97M-V in C-PCM": 5.8}}, {"celsius": 80, "barrier_by_ωB97M-V_kJ_per_mol": 32.6, "log10_of_the_rate_per_second_with_1_mol_per_L_of_etchant": {"ωB97M-V": 8.0, "PBE0-D3(BJ)": 8.1, "r²SCAN-D4": 8.6, "LC-ωPBE-D3(BJ)": 8.3, "ωB97M-V in C-PCM": 6.7}}], "another_path": {"mechanism": "associative: the centre takes a new group, and the bond breaks afterwards", "points": ["the reactants' complex", "saddle 1", "intermediate 1", "saddle 2", "intermediate 2", {"point": "saddle 6", "what": "Between the two ends of its descents, Si6–O5 breaks and H23 moves from O13 to O4.", "unstable_mode_per_cm": "72i", "that_mode_mostly_changes": ["O4–H23", "O5–Si6", "O13–H23"], "free_energy_at_25_C_kJ_per_mol": {"ωB97M-V": -75.3, "PBE0-D3(BJ)": -60.4, "r²SCAN-D4": -85.5, "LC-ωPBE-D3(BJ)": -63.7, "ωB97M-V in C-PCM": -89.5}, "energy_without_thermal_terms_by_ωB97M-V_kJ_per_mol": -157.6, "centre": "Si6", "centre's_charge": 2.08, "centre's_neighbours": [{"atoms": "Si6–O5", "group": "OH(Sn), which leaves", "length_ang": 2.912, "bond_order": 0.07, "charge": -0.94, "hydrogen_bonds_accepted": 0}, {"atoms": "Si6–F7", "group": "F", "length_ang": 1.594, "bond_order": 0.64, "charge": -0.58, "hydrogen_bonds_accepted": 0, "angle_from_the_leaving_atom": 74}, {"atoms": "Si6–F8", "group": "F", "length_ang": 1.596, "bond_order": 0.64, "charge": -0.58, "hydrogen_bonds_accepted": 0, "angle_from_the_leaving_atom": 72}, {"atoms": "Si6–F9", "group": "F", "length_ang": 1.605, "bond_order": 0.63, "charge": -0.59, "hydrogen_bonds_accepted": 0, "angle_from_the_leaving_atom": 173}, {"atoms": "Si6–O13", "group": "OH", "length_ang": 1.577, "bond_order": 0.9, "charge": -0.97, "hydrogen_bonds_accepted": 1, "angle_from_the_leaving_atom": 79}], "other_changing_bonds": [{"atoms": "O4–H23", "length_ang": 1.337, "bond_order": 0.31}, {"atoms": "O13–H23", "length_ang": 1.103, "bond_order": 0.52}]}, "the products' complex"], "barrier_at_25_C_kJ_per_mol": {"ωB97M-V": 32.7, "PBE0-D3(BJ)": 30.0, "r²SCAN-D4": 25.4, "LC-ωPBE-D3(BJ)": 38.7, "ωB97M-V in C-PCM": 40.0}}, "net_reaction": {"about": "That bond's reaction with the neutral reagent, between separate molecules in the continuum with no explicit water, each at 1 mol/L but for water, which is pure. Against eight measured equilibria, ωB97M-V's net reactions are 28 kJ/mol (109%) too favourable for the four in which HF replaces a borate's OH, and 6 (47%) off on average for the rest.", "smiles": "O + [OH][Sn]([OH])([OH])[O][Si](F)(F)F >> O[Si](F)(F)F + [OH][Sn]([OH])([OH])[OH]", "free_energy_at_25_C_kJ_per_mol": {"ωB97M-V": 1.3, "PBE0-D3(BJ)": 0.8, "r²SCAN-D4": -1.2, "LC-ωPBE-D3(BJ)": 3.6, "CCSD(T)": 1.5, "ωB97M-V in C-PCM": -0.1}, "energy_without_thermal_terms_by_ωB97M-V_kJ_per_mol": 23.3}, "other_saddles_or_held_points": {"about": "These are the structures' own B3LYP-D4 energies, with no thermal terms, above the reactants' complex. None is on the paths above.", "list": [{"between": ["intermediate 2", "an adduct"], "is_a_saddle": true, "energy_kJ_per_mol": 49.2, "changing_bonds_ang": ["O–H 1.11", "O–H 1.34"]}, {"between": ["the products' complex", "an adduct"], "is_a_saddle": true, "energy_kJ_per_mol": 49.4, "changing_bonds_ang": ["O–Si 2.19"]}]}, "starts_in_the_search": 10772, "series": ["SiF₃ bound to a metal through O, in which what changes is the group that leaves", "SiF₃–OSn(OH)₃ with each etchant"], "structures_ang": {"the separate cluster": ["O 2.213 0.956 -1.183", "Sn 0.502 0.003 -1.011", "O 0.722 -1.949 -1.141", "O -1.029 0.568 -2.116", "O 0.092 0.441 0.887", "Si -0.738 0.092 2.177", "F -1.473 1.366 2.779", "F 0.172 -0.476 3.351", "F -1.869 -0.999 1.928", "H 2.603 0.844 -2.068", "H -0.103 -2.384 -1.420", "H -1.092 1.538 -2.183"], "the reactants' complex": ["O 1.173 0.317 -1.951", "Sn 0.820 -0.799 -0.258", "O 2.593 -1.806 -0.236", "O 0.137 -1.742 1.441", "O 1.623 0.755 0.920", "Si 0.991 2.033 1.565", "F -0.181 1.774 2.621", "F 0.409 3.119 0.545", "F 2.083 2.854 2.403", "O -1.042 0.513 -0.022", "O -1.206 1.390 -2.568", "O -0.295 -2.039 -1.435", "O -2.450 -1.063 1.649", "H 1.811 1.022 -1.763", "H 3.122 -1.574 -1.016", "H 0.655 -1.476 2.217", "H -1.367 0.829 -0.903", "H -0.283 1.019 -2.501", "H -1.660 0.828 -3.214", "H -1.528 -1.440 1.689", "H -0.639 -2.775 -0.907", "H -1.767 0.030 0.452", "H -2.998 -1.768 1.271"], "saddle 1": ["O 2.019 -0.904 -1.947", "Sn 0.959 -1.183 -0.222", "O 0.317 -3.089 -0.549", "O -0.239 -1.212 1.720", "O -0.800 -0.435 -0.972", "Si -1.430 0.893 -1.612", "F -2.808 1.554 -1.036", "F -0.635 1.824 -2.697", "F -2.281 0.130 -2.844", "O 2.447 -1.952 0.950", "O -1.615 1.024 2.140", "O 1.500 0.801 0.299", "O -0.556 1.950 -0.261", "H 1.882 -1.657 -2.542", "H -0.535 -3.066 -1.010", "H -0.748 -0.371 1.928", "H 0.443 1.518 0.023", "H -1.313 1.531 2.909", "H -1.309 1.533 1.357", "H -0.472 2.901 -0.436", "H 1.690 0.889 1.246", "H 3.150 -1.296 1.071", "H 0.334 -1.382 2.486"], "intermediate 1": ["O 0.236 -2.664 1.332", "Sn -0.495 -0.950 0.538", "O -1.533 -1.814 -0.999", "O -1.040 1.019 -0.567", "O 0.726 0.172 1.682", "Si 1.412 1.645 1.548", "F 2.196 1.275 0.020", "F 0.793 2.234 3.029", "F 2.926 1.860 2.154", "O 1.177 -0.923 -0.943", "O -0.264 -0.958 -3.199", "O -2.166 -0.658 1.651", "O 0.560 2.830 0.694", "H -0.268 -3.427 1.011", "H -2.484 -1.651 -0.898", "H -0.870 0.966 -1.523", "H 0.841 -0.877 -1.881", "H -0.082 -1.666 -3.835", "H -0.897 -1.344 -2.536", "H 0.014 3.390 1.266", "H -1.947 -0.167 2.458", "H 1.698 -0.101 -0.761", "H -0.533 1.808 -0.240"], "saddle 2": ["O 1.496 -0.649 -1.950", "Sn -0.461 -1.014 -0.845", "O -1.208 0.483 -1.997", "O 0.527 -2.439 0.212", "O 0.169 0.407 0.638", "Si 1.241 1.642 0.880", "F 2.778 1.228 1.295", "F 0.840 1.751 2.526", "F 1.782 1.611 -0.797", "O -0.878 -2.426 -2.252", "O -1.505 -0.131 2.314", "O -2.210 -1.311 0.287", "O 0.833 3.249 0.691", "H 1.824 0.227 -1.619", "H -1.237 1.312 -1.495", "H 0.938 -2.035 0.991", "H -1.305 -2.023 -3.023", "H -0.646 0.191 1.671", "H -1.173 -0.741 2.993", "H 2.175 -1.305 -1.719", "H -2.978 -0.894 -0.135", "H -1.973 -0.715 1.539", "H 0.971 3.581 -0.207"], "intermediate 2": ["O 1.898 -2.327 -1.411", "Sn 0.433 -1.269 -0.484", "O 1.437 -1.262 1.298", "O 1.603 0.640 -0.877", "O -0.940 0.015 0.653", "Si -1.832 1.591 0.493", "F -0.700 2.279 1.478", "F -3.071 0.911 1.325", "F -2.657 3.059 0.450", "O -0.527 -0.575 -2.157", "O 2.008 1.364 1.651", "O -0.784 -2.866 -0.148", "O -1.712 1.561 -1.138", "H 1.685 -2.455 -2.349", "H 2.203 -1.857 1.261", "H 1.826 1.094 -0.012", "H -1.189 -1.225 -2.445", "H 1.852 0.387 1.733", "H 1.131 1.758 1.806", "H -1.303 0.760 -1.569", "H -1.598 -2.585 0.299", "H -0.911 -0.291 1.574", "H 1.148 1.294 -1.433"], "saddle 3": ["O -1.345 1.612 -0.529", "Sn 0.632 1.439 0.528", "O 1.453 2.316 -1.105", "O 2.429 0.877 1.305", "O 0.791 -0.497 -0.615", "Si -0.092 -1.779 -1.440", "F -1.043 -3.090 -1.895", "F 0.951 -2.853 -0.732", "F 0.545 -1.522 -2.920", "O 0.356 3.282 1.343", "O -0.996 -2.253 1.489", "O -0.442 0.374 1.904", "O -1.478 -0.840 -1.264", "H -1.536 0.691 -0.894", "H 1.642 1.646 -1.778", "H 2.304 0.419 2.151", "H -0.040 3.208 2.225", "H -0.182 -2.726 1.712", "H 1.695 -0.778 -0.398", "H -1.294 2.209 -1.295", "H -0.778 -1.297 1.637", "H -1.271 0.826 2.125", "H -2.299 -1.262 -1.557"], "intermediate 3": ["O -1.278 1.593 -0.550", "Sn 0.623 1.379 0.610", "O 1.572 2.372 -0.886", "O 2.352 0.839 1.540", "O 0.771 -0.464 -0.594", "Si -0.238 -1.900 -1.039", "F -1.206 -3.252 -1.331", "F 1.061 -2.896 -0.584", "F 0.307 -1.840 -2.631", "O 0.160 3.085 1.617", "O -0.800 -2.024 0.795", "O -0.545 0.235 1.874", "O -1.560 -0.807 -1.298", "H -1.495 0.660 -0.919", "H 1.831 1.761 -1.593", "H 2.162 0.279 2.308", "H 0.585 3.850 1.199", "H -0.277 -2.667 1.302", "H 1.710 -0.702 -0.624", "H -1.170 2.181 -1.316", "H -0.737 -1.117 1.300", "H -1.395 0.657 2.074", "H -2.433 -1.221 -1.253"], "saddle 4": ["O 1.053 -1.248 -0.932", "Sn -0.367 0.217 -1.506", "O 0.687 0.446 -3.230", "O -1.691 1.741 -1.739", "O -1.049 -0.037 0.521", "Si -0.344 -0.397 2.184", "F 0.322 -0.740 3.704", "F -1.527 -1.603 2.403", "F -1.401 0.763 2.824", "O -1.700 -1.210 -2.055", "O 0.720 -1.667 1.412", "O 0.992 1.665 -0.506", "O 0.898 0.799 1.855", "H 0.937 -1.498 0.251", "H 0.309 1.171 -3.753", "H -1.318 2.571 -1.404", "H -1.579 -1.438 -2.989", "H 1.969 -0.975 -1.102", "H -1.942 0.331 0.601", "H 0.355 -2.559 1.515", "H 1.894 1.658 -0.868", "H 1.055 1.370 0.486", "H 1.726 0.640 2.328"], "intermediate 4": ["O 1.628 -1.121 -0.023", "Sn 0.192 -0.463 -1.508", "O 1.700 -0.692 -2.840", "O -1.143 0.565 -2.644", "O -1.026 -0.172 0.232", "Si -0.844 0.399 2.003", "F -0.728 0.946 3.607", "F -1.849 -0.896 2.484", "F -2.227 1.354 1.725", "O -0.514 -2.350 -1.724", "O 0.580 -0.653 2.175", "O 0.986 1.507 -0.936", "O 0.207 1.701 1.428", "H 1.252 -0.948 0.952", "H 1.481 -0.243 -3.671", "H -1.610 -0.040 -3.242", "H -1.233 -2.516 -1.094", "H 2.493 -0.684 -0.087", "H -1.936 -0.015 -0.064", "H 0.355 -1.492 2.603", "H 0.625 2.230 -1.476", "H 0.687 1.679 0.055", "H 0.924 1.903 2.045"], "saddle 5": ["O 0.877 -1.286 -0.866", "Sn -0.593 0.251 -1.604", "O 0.898 0.541 -2.962", "O -1.792 1.794 -2.191", "O -1.517 -0.235 0.133", "Si 0.027 -0.486 2.661", "F 0.735 -0.592 4.136", "F -1.304 -1.435 3.098", "F -0.967 0.836 2.752", "O -1.593 -1.200 -2.622", "O 0.608 -1.773 1.706", "O 0.547 1.713 -0.305", "O 1.200 0.555 1.926", "H 0.805 -1.483 0.120", "H 0.622 1.228 -3.590", "H -1.543 2.613 -1.736", "H -1.183 -1.346 -3.488", "H 1.807 -1.070 -1.043", "H -1.944 0.546 0.516", "H 0.107 -2.596 1.811", "H 1.362 2.028 -0.730", "H 0.820 1.303 0.583", "H 2.021 0.095 1.695"], "the products' complex": ["O 0.967 -1.261 -0.892", "Sn -0.372 0.292 -1.851", "O 1.239 0.551 -3.060", "O -1.293 1.986 -2.523", "O -1.683 -0.152 -0.381", "Si 0.286 -0.554 2.757", "F 1.211 -0.329 4.089", "F -0.738 -1.582 3.645", "F 1.358 0.477 1.890", "O -1.195 -1.138 -3.035", "O 0.699 -1.782 1.694", "O 0.738 1.656 -0.381", "O -0.951 0.508 2.407", "H 0.870 -1.450 0.087", "H 1.704 1.372 -2.836", "H -2.152 2.092 -2.085", "H -0.815 -1.101 -3.925", "H 1.911 -1.104 -1.056", "H -1.411 0.206 0.484", "H 0.244 -2.623 1.849", "H 0.973 1.230 0.482", "H 0.215 2.444 -0.159", "H -1.802 0.262 2.799"], "saddle 6": ["O 2.237 -1.392 -1.439", "Sn 1.132 -0.740 0.157", "O 2.563 -1.121 1.568", "O 1.822 1.233 -0.107", "O -0.214 0.180 1.390", "Si -1.312 2.761 0.605", "F -0.836 2.941 2.117", "F -2.505 1.700 0.590", "F -2.079 4.137 0.297", "O -0.333 -0.192 -1.573", "O -2.290 -1.902 -0.878", "O 0.042 -2.498 0.307", "O -0.184 2.568 -0.479", "H 3.089 -1.719 -1.111", "H 2.400 -1.979 1.988", "H 2.429 1.303 -0.860", "H -1.187 -0.681 -1.421", "H -1.517 -2.253 -0.353", "H -2.917 -1.567 -0.219", "H -0.547 0.759 -1.535", "H 0.479 -3.204 -0.195", "H -1.025 -0.344 1.458", "H 0.753 2.011 -0.307"]}, "run_times": ["search by a learned potential (OrbMol-v2) plus a model of solvation, 6 runs (11 to 23 atoms): 83 to 2,093 s each on 16 vCPUs (AMD EPYC).", "convergence of saddles, with the descents to their ends, by B3LYP-D4 in C-PCM water, in PySCF, 8 runs (23 atoms): 497 to 930 s each on 8 vCPUs (AMD EPYC, Intel Xeon).", "relaxation of the lowest candidates by B3LYP-D4 in C-PCM water, in PySCF, 7 runs (12 to 23 atoms): 387 to 597 s each on 8 vCPUs (AMD EPYC, Intel Xeon).", "vibrations by B3LYP-D4 in C-PCM water, in PySCF, 13 runs (12 to 23 atoms): 145 to 1,985 s each on 16 vCPUs (AMD EPYC, Intel Xeon).", "def2-TZVPD single points in PySCF, in four functionals in SMD water, and in ωB97M-V also in C-PCM and a vacuum, 14 runs (23 atoms): 426 to 1,066 s each on 8 vCPUs (AMD EPYC, Intel Xeon).", "relaxation of the lowest candidates by B3LYP-D4 in C-PCM water, in PySCF, 4 runs (3 to 11 atoms): 16 to 108 s each on 4 vCPUs (AMD EPYC).", "vibrations by B3LYP-D4 in C-PCM water, in PySCF, 4 runs (3 to 11 atoms): 7 to 149 s each on 4 vCPUs (AMD EPYC, Intel Xeon).", "search by a learned potential (OrbMol-v2) plus a model of solvation, 3 runs (3 to 9 atoms): 10 to 143 s each on 4 vCPUs (AMD EPYC).", "def2-TZVPD single points in PySCF, in four functionals in SMD water, and in ωB97M-V also in C-PCM and a vacuum, 5 runs (3 to 12 atoms): 18 to 291 s each on 4 vCPUs (AMD EPYC)."]}